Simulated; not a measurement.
{"material": "amorphous Ta₅₂Al₄₈ oxide", "nominal_atomic_percent": {"Al": 15.89, "O": 66.89, "Ta": 17.22}, "how_its_cells_were_made": "The learned potential PET-MAD-S 1.6 cooled 6 melts of about 103 atoms (starting temperature 3900 to 4500 K) at 87 to 99 K/ps, with its pressure corrected to DFT's, to 45% of their starting temperature, and then to 300 K in a few ps. VASP, in r²SCAN+rVV10 without spin, then relaxed each glass's atoms and volume at 0 K. Springs kept the hot anions from pairing. So fast a quench leaves more disorder than a real glass has, and the composition may really crystallise or unmix.", "cell": "Number 1 of 6. One cell's values scatter about the glass's.", "atoms_in_the_cell": {"Al": 16, "O": 69, "Ta": 18}, "structure": {"method": "A learned potential's quench, last relaxed in r²SCAN+rVV10 by our DFT code.", "cubic_cell_side_angstrom": 10.952, "positions_angstrom": {"Al": [[6.23, 8.54, 10.72], [1.56, 3.3, 10.43], [0.11, 9.18, 0.87], [7.19, 1.67, 5.66], [2.0, 0.04, 10.82], [4.44, 4.34, 10.35], [4.89, 2.58, 7.62], [7.08, 0.12, 10.93], [3.09, 8.03, 0.5], [6.38, 2.6, 10.27], [2.17, 7.11, 6.11], [2.35, 0.99, 8.33], [2.53, 6.12, 8.7], [3.44, 8.95, 9.02], [10.63, 1.95, 6.42], [7.84, 7.77, 6.75]], "O": [[4.52, 8.64, 10.43], [2.95, 4.11, 0.38], [6.7, 2.49, 7.2], [3.02, 6.57, 1.58], [0.74, 4.84, 2.62], [10.56, 1.69, 2.8], [8.69, 7.64, 8.24], [6.94, 6.96, 10.75], [8.29, 7.33, 5.13], [3.63, 1.48, 7.35], [2.05, 2.33, 1.95], [2.89, 7.52, 4.51], [6.51, 9.71, 1.1], [3.56, 0.39, 0.69], [10.17, 3.09, 7.85], [6.86, 1.13, 9.38], [6.26, 1.61, 0.81], [1.03, 6.47, 7.68], [4.87, 2.92, 9.39], [6.01, 0.44, 5.89], [9.47, 5.5, 9.27], [4.27, 8.69, 2.11], [4.0, 5.17, 3.41], [8.0, 3.31, 9.69], [8.56, 7.16, 2.55], [9.96, 5.34, 6.37], [7.73, 9.55, 3.63], [8.7, 0.51, 0.45], [4.2, 5.56, 9.17], [1.94, 8.88, 6.43], [7.04, 2.29, 4.06], [2.41, 10.36, 9.18], [1.88, 9.29, 0.67], [10.35, 9.44, 2.47], [4.6, 4.1, 6.8], [0.05, 7.28, 1.05], [2.39, 3.32, 4.1], [6.46, 5.42, 5.52], [8.92, 5.23, 0.75], [6.13, 4.29, 0.1], [10.67, 9.43, 7.94], [7.21, 9.62, 9.74], [4.55, 2.92, 2.3], [9.19, 0.42, 8.7], [9.87, 9.03, 10.52], [5.34, 0.29, 3.04], [10.69, 6.93, 3.84], [6.65, 4.72, 2.69], [8.85, 1.57, 6.32], [0.12, 3.14, 5.14], [0.82, 0.9, 7.42], [7.63, 9.54, 6.89], [3.53, 6.68, 7.18], [1.48, 4.55, 9.13], [4.49, 9.53, 7.76], [6.02, 7.25, 3.29], [2.49, 7.57, 9.71], [10.22, 9.25, 5.33], [0.35, 0.24, 0.53], [1.52, 5.62, 5.4], [0.35, 0.67, 5.14], [10.87, 3.06, 0.06], [2.57, 0.52, 3.64], [2.04, 1.73, 9.89], [8.45, 2.78, 1.69], [6.09, 7.55, 6.85], [6.74, 5.39, 8.47], [5.11, 9.13, 4.73], [9.09, 4.96, 3.75]], "Ta": [[10.03, 1.66, 1.0], [10.87, 5.09, 4.74], [6.74, 2.89, 2.35], [2.69, 4.24, 2.44], [10.74, 5.01, 8.1], [5.75, 9.64, 6.44], [3.79, 1.16, 2.3], [7.7, 5.36, 10.21], [7.37, 5.94, 4.0], [4.02, 7.07, 3.19], [0.55, 10.05, 6.45], [10.1, 6.04, 1.98], [8.32, 1.97, 8.29], [1.17, 1.84, 3.82], [9.42, 8.55, 3.77], [9.03, 9.36, 8.96], [5.95, 9.46, 2.99], [5.31, 5.74, 7.28]]}}, "density": {"method": "The volume that VASP's r²SCAN+rVV10 gave after the learned potential's quench.", "known_error": "It was 4% from the measured density (root mean square) in 45 oxide glasses and dense films.", "g_per_cm3": 6.06}, "thermal_conductivity": {"method": "Calculated by the harmonic theory of Allen and Feldman, in r²SCAN+rVV10 without spin, by our plane-wave PAW DFT code. That relaxed the cell's atoms again at its volume, to 0.003 eV/Å, and found its force constants by perturbation theory, at 500 eV and Γ. They were interpolated to 4×4×4 wavevectors, with the long-ranged forces of the Born charges. A mode's diffusivity sums its couplings to the others by the heat flux, and we gave that sum's delta function a Gaussian's standard deviation of 1.2 meV, which is four spacings of the lower half of the modes. The modes have Bose–Einstein statistics, and the structure is frozen at every temperature. Anharmonicity, the long free paths of sound waves, any electrons' heat and a film's interfaces are left out.", "known_error": "It usually reads low, and it failed its check on films. For about 55 bulk oxide glasses at room temperature, it gave a median 0.8 of the measured value, and 0.65 to 1.1 for eight in ten. About a quarter of those were measured as diffusivities, which we multiplied by our own heat capacities. For 19 oxide and nitride films the median was 0.8 too, but that range was 0.5 to 1.6, and it predicted the changes between one laboratory's films no better than assuming none. In–Zn and In–Ga–Zn oxides read 0.45 to 0.75, and no oxide of Hf or Zr could be checked. Other temperatures are nearly unchecked, and the cold values can be much lower still, as Si₃N₄'s was at 100 K.", "at_300_k_w_per_m_k": 0.743, "along_x_y_and_z_at_300_k_w_per_m_k": [0.742, 0.734, 0.752], "by_temperature_w_per_m_k": {"100 K": 0.345, "150 K": 0.492, "200 K": 0.601, "250 K": 0.682, "300 K": 0.743, "400 K": 0.824, "500 K": 0.872, "600 K": 0.902}}, "dielectric_response": {"method": "Perturbation theory in r²SCAN+rVV10 by our DFT code, on a shifted 2×2×2 mesh, with the ions' part from the harmonic modes at Γ. One soft mode can dominate that part in a cell.", "known_error": "These weren't themselves checked against measurements. In 356 oxide cells both constants were a median 2% above those of a method in VASP, whose static constant erred by about 25% against measured oxides. That one was 1.6 to 1.8 times too high for five of nine films with much La or Zr, and only 0.4 to 0.6 of the four highest measured constants, those of Nb₂O₅, SrTa₂O₆, LaLuO₃ and a bismuth borate.", "electronic_dielectric_constant": 3.65, "static_dielectric_constant": 14.3, "mean_born_charges_e": {"Al": 3.05, "O": -2.17, "Ta": 5.62}}, "run_times": ["r²SCAN+rVV10 relaxation, perturbation theory with a field and Allen–Feldman sums in our DFT code (103 atoms): 499 s on 16 vCPUs (AMD EPYC)."]}